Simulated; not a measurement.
{"formula": "MgCr2Al10", "space_group": "Cmcm", "property": "magnetic ground state among collinear orders", "method": {"name": "r²SCAN", "program": "dft", "known_error": "On metals of V to Ni other than oxides and halides in our tests, it told rightly whether a magnet has a net moment or is an antiferromagnet in 82 of 96, made strong magnets' net moments 14% too large on average, and gave moments to 13 of 22 that have no magnetic order. Its competing phases and elements may have used any of our builds. Put on one zero, their energies agreed within 0.13 meV per atom in nine of ten, but about one magnetic run in fifty ended in another state."}, "notes": ["The moments are spins alone, and a site's is that within a sphere whose radius is about 0.4 of its atom's shortest bond.", "A label such as Al1 counts that element's sites, in the structure's order.", "Moments that are too large can reverse the polarisation's sign, as they do in iron.", "r²SCAN puts the magnetic metals Cr, Fe and Co too low in energy beside many of their compounds, so one that has been made can seem unstable, most of all where that element is among its competing phases.", "In our tests r²SCAN made most magnetic metals' net moments too large, a few by over half. A weak moment can be several times too large, and even a large one may not be real."], "caution": "Some of these results are doubtful; see the notes after them.", "structure": {"cell": {"a": 9.026, "b": 10.418, "c": 9.022}, "sites": [["Mg", "4c", 0, 0.1376, 0.25], ["Cr", "8d", 0.25, 0.25, 0], ["Al", "8e", 0.2318, 0, 0], ["Al", "8f", 0, 0.1458, 0.5982], ["Al", "8f", 0, 0.3745, 0.0372], ["Al", "8g", 0.152, 0.6296, 0.25], ["Al", "8g", 0.2216, 0.3651, 0.25]], "relaxed_in": "r²SCAN", "starting_structure": "a calculated one from the Alexandria database"}, "values": {"magnetic_order": "ferromagnetic", "kind_of_order_is_decided_in_this_method": true, "net_moment_μB_per_formula_unit": 5.06, "magnetisation_T": 0.28, "site_moments_μB": {"Mg": -0.09, "Cr": 2.48, "Al1": -0.05}, "spin_polarisation_at_fermi_level_percent": -34, "list_of_orders": [{"order": "parallel spins", "energy_meV_per_magnetic_atom": 0}, {"order": "spins opposed in none of the Cr–Cr pairs at 4.51 Å and half at 5.21 Å", "energy_meV_per_magnetic_atom": 21}, {"order": "spins opposed in 1/4 of the Cr–Cr pairs at 4.51 Å and none at 5.21 Å", "energy_meV_per_magnetic_atom": 54}, {"order": "spins opposed in none of the Cr–Cr pairs at 4.51 Å and all at 5.21 Å", "energy_meV_per_magnetic_atom": 77}, {"order": "spins opposed in all of the Cr–Cr pairs at 4.51 Å and none at 5.21 Å", "energy_meV_per_magnetic_atom": 99}]}, "ground_state": {"method": "r²SCAN", "program": "dft", "energy_above_hull_meV_per_atom": 78}, "notes_on_the_results": {"notes": ["By their coarse meshes of k-points, the list's energies can be several meV off.", "The polarisation is averaged over about 0.1 eV, and is negative since it favours the minority spin.", "This is the lowest state found from 14 collinear starts. The list's distances and energies, per Cr, are from rougher runs with fewer k-points, on the structure relaxed from parallel spins. With the two compared states relaxed and with the full k-points, the best other state lies 9.8 meV per Cr higher. The best other state turns over less often than the simplest orders do, as with two layers up and two down, or unevenly, as with one spin in four. Against parallel spins, the lowest of the simplest lies at +62 meV per Cr with the full k-points. The list leaves out further states, from +92 up."]}}